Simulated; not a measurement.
{"subject": "A step of wet etching: the Si–O bond of Si(CH₃)₂(OH)–OSi(OH)₃, attacked in water by HF, with 3 further water molecules", "context": "The cluster is a free molecule that stands for one site of a low-k organosilicate, with no lattice to hold it. The etchant is met in dilute HF. Clusters and etchants are crossed systematically, so this needn't be a workable etch, and one step's rate isn't a film's etch rate.", "cluster_smiles": "C[Si:1](C)(O)[O:2][Si](O)(O)O", "etchant_smiles": "[FH:3]", "numbered_atoms": "1 is the centre, 2 leaves it, and 3 or an atom like it attacks. Protons on N, O, S and halogens are free to move, so the names are of the starting forms.", "total_charge": 0, "method": {"search": "A learned potential (OrbMol-v2), with a correction for the solvent that we fitted to DFT, searched at random for the complexes, intermediates and saddles, with protons passing directly or by way of the other molecules. It kept only paths on which the named etchant breaks the named bond, though a water may bind the centre too, and which leave the cluster's other bonds whole. So an attack by another of the molecules, on another bond or on a capping group may be faster. Most of that search ran on a quicker network that we taught to copy the potential, which then refined the lowest. All structures are closed shells, so no path by way of radicals, or of the solid's own electrons and holes, was searched.", "structures_and_vibrations": "B3LYP-D4 in PySCF, in a C-PCM continuum of water with SMD's radii (but at least 2 Å for metals), then converged the lowest candidates, followed each saddle downhill to both its ends by relaxations in short steps, and gave the vibrations, by differences of its forces. Its basis is def2-SVP on H to F, and def2-TZVP on heavier atoms without the main groups' f functions, with diffuse functions on N, chalcogens and halogens. Every structure, vibration and energy here is from DFT or beyond. ", "energies": "Final energies are single points by PySCF, in the def2-TZVPD basis with density fitting, in SMD's continuum of water at 25 °C, with SMD18's radii for Br and I and at least 2 Å for each metal. Elements past Kr have def2's scalar-relativistic core potentials, and there is no other relativity, no spin–orbit coupling and no counterpoise correction. The second continuum is C-PCM, with 1.2 times the van der Waals radii (1.32 Å for H, and at least 2.4 Å for metals) and no surface tensions. The values in a vacuum are on the same structures. There most ions with two or more negative charges don't bind their last electrons, which only the basis holds in. CCSD(T) is a composite estimate of its basis limit in a vacuum, with ωB97M-V's solvation energy added: Hartree–Fock in quadruple zeta, MP2's correlation extrapolated from triple and quadruple zeta (both by PySCF), and Psi4's DLPNO-CCSD(T) less its local MP2 in triple zeta, with its normal cut-offs, but for a tight one on pairs and looser ones on triples. The bases are jun-cc-pV(n+d)Z for H, B to F and Al to Cl, cc-pwCVnZ for the d block, and aug-cc-pwCVnZ less its highest diffuse shell for the heavier p block, with core potentials from Cu on. The d block's outer cores and the heavier p block's d shells are correlated, and other cores are frozen. On 14 small reactions of ours, the local approximation was 0.014 eV (0.6% of their mean size) from canonical CCSD(T) on average, and at most 0.04 eV (3%), and bound every complex a little too weakly.", "charges_and_bond_orders": "Charges, Wiberg's bond orders (both in intrinsic atomic orbitals) and frontier levels are ωB97M-V's in SMD. Atoms are numbered by their lines in that point's own structure, and angles are in degrees.", "free_energies": "A free energy adds to each method's energy the zero-point and thermal terms of a rigid rotor and harmonic oscillator, with Grimme's free-rotor entropy for soft modes, at 1 mol/L. Each state is the lowest arrangement that was found for it, with no symmetry number or entropy of conformers, so values are for one bond. Changes of conformer and of hydrogen bonds, the moves of protons away from an intermediate's centre or within the reactants' and products' complexes, and a metal's uptake of water are all taken to be fast.", "barriers_and_rates": "The barrier is the largest rise in free energy along the path, from the separate reactants, their complex, or any intermediate that is reached before that rise's top. B3LYP-D4, with estimated thermal terms, judges which minima off the path are so reached. But where such a minimum seemed deep enough to raise the barrier, and its way in lay within about 30 kJ/mol of that top, ωB97M-V at 25 °C settles it for all methods. Every method's barrier is along the path that is lowest by ωB97M-V, which needn't be its own lowest. Rates are Eyring's, with no tunnelling or recrossing. The continuum is that of pure water at 25 °C at every temperature, which is a rough stand-in for a hot or concentrated bath, and its own entropy is counted in the energy. Bringing molecules together costs a gas's entropy here, so a barrier from the separate reactants probably grows too fast with temperature, by roughly 15 kJ/mol in 100 K, and these rates give no reliable activation energy."}, "known_errors": "These calculations missed their check against measurements, in every method. On 31 measured rates of molecules in water, ωB97M-V's barriers are 13 kJ/mol (17%) off on average, which is over a hundredfold in rate. It orders 49 of 53 clearly different pairs of molecules' rates rightly, but its differences are about as far off as the measured ones are large. Against 19 etch rates of Si, Ge and their compounds, each taken as one site's barrier, it's 27 kJ/mol (30%) off, and orders only 16 of 21 clear pairs rightly, so it doesn't predict selectivities. Its 22 activation energies are 30 kJ/mol (51%) too low on average. No molecule tested an oxidation, fluoride's attack on Si, or any bond of Si or Ge but Si–O, and nothing tested HfO₂, ZrO₂, a low-k film or any III–V compound but AlN. For Si–O bonds, ωB97M-V's barriers are 13 kJ/mol (19%) too high on average for four methylsiloxanes with H₃O⁺ and OH⁻, but 30 (30%) too low against six etch rates of silica. In our own tests, three new searches in place of the one, with an earlier and less thorough way of following them up, moved 102 barriers by 4 kJ/mol (6%) on average, 13 of them by over 10, and by at most 26. Converging and vibrating the structures again in a triple-zeta basis on every atom moved 21 smaller cases' barriers by 1.2 kJ/mol (1.4%) on average, and by at most 4. The forces leave out the grid's response. Adding it, on a finer grid, moved 34 structures' free energies by 0.3 kJ/mol on average (0.4% of a typical barrier), and by at most 3.", "separate_reactants": {"about": "The zero of every level is the cluster alone at 1 mol/L, and the etchant together with its waters at 1 mol/L, each in the continuum.", "cluster": {"centre": "Si2", "centre's_charge": 1.74, "centre's_neighbours": [{"atoms": "Si2–O5", "group": "O(Si), which leaves", "length_ang": 1.662, "bond_order": 0.69, "charge": -1.02, "hydrogen_bonds_accepted": 0}, {"atoms": "Si2–C1", "group": "CH₃", "length_ang": 1.854, "bond_order": 0.81, "charge": -0.94, "angle_from_the_leaving_atom": 108}, {"atoms": "Si2–C3", "group": "CH₃", "length_ang": 1.847, "bond_order": 0.83, "charge": -0.92, "angle_from_the_leaving_atom": 108}, {"atoms": "Si2–O4", "group": "OH", "length_ang": 1.663, "bond_order": 0.75, "charge": -0.91, "hydrogen_bonds_accepted": 0, "angle_from_the_leaving_atom": 109}], "highest_filled_eV": -10.476, "lowest_empty_eV": 0.601}, "etchant_with_its_waters": {"molecules": "HF + 3 H₂O", "highest_filled_eV": -11.694}}, "mechanism": "associative: the centre takes a new group, and the bond breaks afterwards", "lowest_path_found": [{"point": "the reactants' complex", "molecules": "Si₂C₂H₁₀O₅ + HF + 3 H₂O", "free_energy_at_25_C_kJ_per_mol": {"ωB97M-V": 13.7, "PBE0-D3(BJ)": 5.4, "r²SCAN-D4": 4.5, "LC-ωPBE-D3(BJ)": 13.6, "ωB97M-V in C-PCM": 9.5}, "energy_without_thermal_terms_by_ωB97M-V_kJ_per_mol": -49.9, "centre": "Si2", "centre's_charge": 1.73, "centre's_neighbours": [{"atoms": "Si2–O5", "group": "O(Si), which leaves", "length_ang": 1.659, "bond_order": 0.69, "charge": -1.01, "hydrogen_bonds_accepted": 0}, {"atoms": "Si2–C1", "group": "CH₃", "length_ang": 1.849, "bond_order": 0.82, "charge": -0.93, "angle_from_the_leaving_atom": 110}, {"atoms": "Si2–C3", "group": "CH₃", "length_ang": 1.85, "bond_order": 0.82, "charge": -0.92, "angle_from_the_leaving_atom": 107}, {"atoms": "Si2–O4", "group": "OH", "length_ang": 1.666, "bond_order": 0.74, "charge": -0.89, "hydrogen_bonds_accepted": 1, "angle_from_the_leaving_atom": 108}]}, {"point": "saddle 1", "what": "Between the two ends of its descents, Si2–F10 forms.", "unstable_mode_per_cm": "143i", "that_mode_mostly_changes": ["Si2–F10"], "free_energy_at_25_C_kJ_per_mol": {"ωB97M-V": 84.6, "PBE0-D3(BJ)": 84.6, "r²SCAN-D4": 76.9, "LC-ωPBE-D3(BJ)": 88.1, "ωB97M-V in C-PCM": 93.1}, "energy_without_thermal_terms_by_ωB97M-V_kJ_per_mol": 15.5, "centre": "Si2", "centre's_charge": 1.7, "centre's_neighbours": [{"atoms": "Si2–O5", "group": "O(Si), which leaves", "length_ang": 1.723, "bond_order": 0.6, "charge": -1.03, "hydrogen_bonds_accepted": 0}, {"atoms": "Si2–C1", "group": "CH₃", "length_ang": 1.86, "bond_order": 0.83, "charge": -0.9, "angle_from_the_leaving_atom": 101}, {"atoms": "Si2–C3", "group": "CH₃", "length_ang": 1.865, "bond_order": 0.81, "charge": -0.9, "angle_from_the_leaving_atom": 99}, {"atoms": "Si2–O4", "group": "OH", "length_ang": 1.714, "bond_order": 0.66, "charge": -0.85, "hydrogen_bonds_accepted": 2, "angle_from_the_leaving_atom": 94}, {"atoms": "Si2–F10", "group": "F", "length_ang": 2.233, "bond_order": 0.2, "charge": -0.71, "hydrogen_bonds_accepted": 1, "angle_from_the_leaving_atom": 170}]}, {"point": "intermediate 1", "what": "an adduct", "molecules": "Si₂C₂H₁₀O₅F⁻ + H₃O⁺ + 2 H₂O", "free_energy_at_25_C_kJ_per_mol": {"ωB97M-V": 69.5, "PBE0-D3(BJ)": 69.8, "r²SCAN-D4": 63.8, "LC-ωPBE-D3(BJ)": 72.6, "ωB97M-V in C-PCM": 70.9}, "energy_without_thermal_terms_by_ωB97M-V_kJ_per_mol": 3.1, "centre": "Si2", "centre's_charge": 1.73, "centre's_neighbours": [{"atoms": "Si2–O5", "group": "O(Si), which leaves", "length_ang": 1.805, "bond_order": 0.48, "charge": -1.04, "hydrogen_bonds_accepted": 0}, {"atoms": "Si2–C1", "group": "CH₃", "length_ang": 1.882, "bond_order": 0.78, "charge": -0.91, "angle_from_the_leaving_atom": 94}, {"atoms": "Si2–C3", "group": "CH₃", "length_ang": 1.881, "bond_order": 0.79, "charge": -0.91, "angle_from_the_leaving_atom": 92}, {"atoms": "Si2–O4", "group": "OH", "length_ang": 1.736, "bond_order": 0.63, "charge": -0.83, "hydrogen_bonds_accepted": 1, "angle_from_the_leaving_atom": 85}, {"atoms": "Si2–F10", "group": "F", "length_ang": 1.801, "bond_order": 0.43, "charge": -0.69, "hydrogen_bonds_accepted": 0, "angle_from_the_leaving_atom": 170}]}, {"point": "saddle 2", "what": "Between the two ends of its descents, Si2–O5 breaks and H27 moves from O12 to O5.", "unstable_mode_per_cm": "243i", "that_mode_mostly_changes": ["O5–H27", "O12–H27"], "free_energy_at_25_C_kJ_per_mol": {"ωB97M-V": 76.4, "PBE0-D3(BJ)": 78.0, "r²SCAN-D4": 70.0, "LC-ωPBE-D3(BJ)": 81.3, "ωB97M-V in C-PCM": 83.9}, "energy_without_thermal_terms_by_ωB97M-V_kJ_per_mol": 8.0, "centre": "Si2", "centre's_charge": 1.71, "centre's_neighbours": [{"atoms": "Si2–O5", "group": "O(Si), which leaves", "length_ang": 2.018, "bond_order": 0.35, "charge": -0.98, "hydrogen_bonds_accepted": 1}, {"atoms": "Si2–C1", "group": "CH₃", "length_ang": 1.87, "bond_order": 0.81, "charge": -0.91, "angle_from_the_leaving_atom": 91}, {"atoms": "Si2–C3", "group": "CH₃", "length_ang": 1.87, "bond_order": 0.81, "charge": -0.91, "angle_from_the_leaving_atom": 89}, {"atoms": "Si2–O4", "group": "OH", "length_ang": 1.721, "bond_order": 0.66, "charge": -0.84, "hydrogen_bonds_accepted": 2, "angle_from_the_leaving_atom": 83}, {"atoms": "Si2–F10", "group": "F", "length_ang": 1.748, "bond_order": 0.47, "charge": -0.67, "hydrogen_bonds_accepted": 0, "angle_from_the_leaving_atom": 171}], "other_changing_bonds": [{"atoms": "O5–H27", "length_ang": 1.345, "bond_order": 0.3}, {"atoms": "O12–H27", "length_ang": 1.116, "bond_order": 0.53}]}, {"point": "the products' complex", "molecules": "SiC₂H₇OF + SiH₄O₄ + 3 H₂O", "free_energy_at_25_C_kJ_per_mol": {"ωB97M-V": 7.4, "PBE0-D3(BJ)": 5.8, "r²SCAN-D4": 3.6, "LC-ωPBE-D3(BJ)": 14.5, "ωB97M-V in C-PCM": 8.6}, "energy_without_thermal_terms_by_ωB97M-V_kJ_per_mol": -56.5, "centre": "Si2", "centre's_charge": 1.78, "centre's_neighbours": [{"atoms": "Si2–O5", "group": "OH(Si), which leaves", "length_ang": 3.814, "bond_order": 0, "charge": -0.91, "hydrogen_bonds_accepted": 1}, {"atoms": "Si2–C1", "group": "CH₃", "length_ang": 1.845, "bond_order": 0.83, "charge": -0.94}, {"atoms": "Si2–C3", "group": "CH₃", "length_ang": 1.842, "bond_order": 0.84, "charge": -0.93}, {"atoms": "Si2–O4", "group": "OH", "length_ang": 1.645, "bond_order": 0.78, "charge": -0.89, "hydrogen_bonds_accepted": 1}, {"atoms": "Si2–F10", "group": "F", "length_ang": 1.653, "bond_order": 0.58, "charge": -0.58, "hydrogen_bonds_accepted": 1}]}], "barrier": {"at_25_C_kJ_per_mol": {"ωB97M-V": 84.6, "PBE0-D3(BJ)": 84.6, "r²SCAN-D4": 76.9, "LC-ωPBE-D3(BJ)": 88.1, "ωB97M-V in C-PCM": 93.1}, "range_over_the_methods_kJ_per_mol": 16.2, "that_range_as_percent_of_ωB97M-V's_barrier": 19, "by_ωB97M-V_it_runs": "from the separate reactants to saddle 1", "its_parts_by_ωB97M-V_kJ_per_mol": {"energy_in_a_vacuum": 22.0, "the_continuum": -6.5, "zero_point_energy": 13.5, "thermal_enthalpy": -4.2, "minus_T_times_entropy": 59.9}, "the_same_rise_by_the_structures'_B3LYP-D4_kJ_per_mol": 83.4}, "rates": [{"celsius": 25, "barrier_by_ωB97M-V_kJ_per_mol": 84.6, "log10_of_the_rate_per_second_with_1_mol_per_L_of_etchant": {"ωB97M-V": -2.0, "PBE0-D3(BJ)": -2.0, "r²SCAN-D4": -0.7, "LC-ωPBE-D3(BJ)": -2.6, "ωB97M-V in C-PCM": -3.5}, "log10_of_the_dilute_rate_constant_from_the_separate_reactants_by_ωB97M-V_L_per_mol_s": -2.0}, {"celsius": 80, "barrier_by_ωB97M-V_kJ_per_mol": 96.0, "log10_of_the_rate_per_second_with_1_mol_per_L_of_etchant": {"ωB97M-V": -1.3, "PBE0-D3(BJ)": -1.3, "r²SCAN-D4": -0.2, "LC-ωPBE-D3(BJ)": -1.8, "ωB97M-V in C-PCM": -2.6}}], "net_reaction": {"about": "That bond's reaction with the neutral reagent, between separate molecules in the continuum with no explicit water, each at 1 mol/L but for water, which is pure. Against eight measured equilibria, ωB97M-V's net reactions are 28 kJ/mol (109%) too favourable for the four in which HF replaces a borate's OH, and 6 (47%) off on average for the rest. Against the NBS tables (Wagman et al., J. Phys. Chem. Ref. Data 11, Suppl. 2, 1982), ωB97M-V in SMD hydrates a lone HF 14 kJ/mol (43%) too weakly, and a water 4 kJ/mol (16%) too strongly, which by itself makes the side with HF too high.", "smiles": "C[Si](C)(O)O[Si](O)(O)O + F >> C[Si](C)(O)F + O[Si](O)(O)O", "free_energy_at_25_C_kJ_per_mol": {"ωB97M-V": -39.1, "PBE0-D3(BJ)": -37.1, "r²SCAN-D4": -41.9, "LC-ωPBE-D3(BJ)": -35.7, "CCSD(T)": -37.4, "ωB97M-V in C-PCM": -36.4}, "energy_without_thermal_terms_by_ωB97M-V_kJ_per_mol": -28.6}, "other_saddles_or_held_points": {"about": "These are the structures' own B3LYP-D4 energies, with no thermal terms, above the reactants' complex. None is on the paths above.", "list": [{"between": ["intermediate 1", "an adduct"], "is_a_saddle": true, "energy_kJ_per_mol": 77.7, "changing_bonds_ang": ["O–H 1.17", "O–H 1.25"]}, {"between": ["the reactants' complex", "a side reaction's product"], "is_a_saddle": true, "energy_kJ_per_mol": 81.3, "changing_bonds_ang": ["Si–F 2.48"]}, {"between": ["intermediate 1", "an adduct"], "is_a_saddle": true, "energy_kJ_per_mol": 107.5, "changing_bonds_ang": ["O–H 1.12", "O–H 1.32"]}, {"between": ["the reactants' complex", "an adduct"], "is_a_saddle": true, "energy_kJ_per_mol": 115.0, "changing_bonds_ang": ["Si–F 1.82", "O–H 1.18", "O–H 1.63", "O–H 1.25"]}]}, "starts_in_the_search": 9607, "series": ["Si–OSi(OH)₃, with OH or CH₃ on the centre, in which what changes is the number of CH₃ groups on the centre", "Si(CH₃)₂(OH)–OSi(OH)₃ with each etchant"], "structures_ang": {"the separate cluster": ["C -1.664 -0.910 -0.909", "Si -0.619 0.606 -0.690", "C -1.565 2.160 -0.373", "O 0.305 0.890 -2.043", "O 0.395 0.354 0.603", "Si 1.507 -0.629 1.241", "O 2.717 0.199 1.962", "O 0.925 -1.511 2.490", "O 2.026 -1.560 -0.007", "H -2.238 -1.118 0.008", "H -1.037 -1.790 -1.127", "H -2.376 -0.781 -1.740", "H -0.884 3.019 -0.255", "H -2.253 2.375 -1.207", "H -2.163 2.066 0.548", "H 0.799 0.147 -2.421", "H 3.251 0.804 1.426", "H 0.165 -2.091 2.334", "H 2.707 -2.229 0.160"], "the reactants' complex": ["C -1.101 2.839 0.453", "Si -1.440 1.021 0.478", "C -3.199 0.558 0.814", "O -0.424 0.371 1.628", "O -1.031 0.360 -0.988", "Si 0.094 0.079 -2.112", "O -0.351 0.587 -3.601", "O 0.185 -1.565 -2.206", "O 1.517 0.779 -1.747", "F -0.676 -2.272 1.851", "O 3.137 -1.963 0.672", "O 0.739 -2.986 0.091", "O 2.185 0.595 0.872", "H -0.033 3.034 0.264", "H -1.373 3.303 1.415", "H -1.686 3.329 -0.342", "H -3.319 -0.538 0.839", "H -3.862 0.958 0.030", "H -3.530 0.963 1.784", "H -0.527 -0.596 1.802", "H -0.279 1.530 -3.816", "H 0.724 -1.956 -2.911", "H 1.833 0.753 -0.806", "H -0.044 -2.602 1.045", "H 3.492 -2.279 1.517", "H 2.886 -1.020 0.829", "H 1.658 -2.657 0.311", "H 0.491 -2.519 -0.744", "H 2.651 1.331 1.296", "H 1.283 0.563 1.281"], "saddle 1": ["C -1.843 2.307 -1.181", "Si -0.750 0.920 -0.596", "C -0.847 -0.748 -1.423", "O 0.727 1.383 0.139", "O -1.494 0.511 0.904", "Si -1.062 -0.026 2.355", "O 0.329 0.699 2.839", "O -0.741 -1.647 2.383", "O -2.253 0.188 3.460", "F 0.535 1.482 -2.333", "O 2.524 -0.546 0.022", "O 2.371 -0.263 -2.476", "O 1.482 -2.637 1.057", "H -2.799 2.305 -0.635", "H -1.353 3.279 -1.009", "H -2.049 2.224 -2.258", "H -0.704 -0.705 -2.511", "H -1.832 -1.194 -1.209", "H -0.086 -1.422 -0.999", "H 1.158 -3.259 0.387", "H 0.775 1.165 2.105", "H -1.478 -2.265 2.261", "H -2.672 1.059 3.521", "H 1.239 1.912 -0.497", "H 2.514 -0.551 -1.028", "H 1.862 0.183 0.235", "H 2.026 -1.034 -2.952", "H 1.625 0.427 -2.487", "H 2.117 -1.419 0.391", "H 0.675 -2.327 1.535"], "intermediate 1": ["C 0.604 -2.395 0.493", "Si 0.425 -1.433 -1.114", "C 1.924 -1.044 -2.182", "O -1.156 -0.934 -1.628", "O 0.493 0.177 -0.299", "Si 1.117 1.035 0.866", "O 0.443 0.592 2.311", "O 2.738 0.899 1.114", "O 0.745 2.618 0.526", "F 0.083 -2.934 -2.048", "O -2.651 0.523 -0.257", "O -1.804 2.963 -0.427", "O -2.180 -0.178 2.187", "H 1.463 -2.026 1.077", "H 0.729 -3.477 0.340", "H -0.292 -2.239 1.117", "H 2.734 -0.617 -1.569", "H 1.651 -0.274 -2.925", "H 2.314 -1.916 -2.726", "H -2.209 -1.145 2.260", "H 0.749 1.013 3.128", "H 3.334 1.179 0.403", "H 1.073 3.310 1.121", "H -1.613 -1.619 -2.138", "H -2.019 -0.081 -0.846", "H -2.499 0.243 0.715", "H -2.332 1.489 -0.346", "H -0.864 2.931 -0.125", "H -1.230 0.061 2.315", "H -1.770 3.278 -1.344"], "saddle 2": ["C 0.548 1.880 -2.397", "Si -0.680 1.487 -1.043", "C -0.694 2.496 0.530", "O -1.660 0.077 -1.161", "O 0.626 0.210 -0.185", "Si 1.307 -1.099 -0.881", "O 2.109 -2.015 0.211", "O 2.414 -0.762 -2.047", "O 0.124 -1.951 -1.641", "F -1.978 2.394 -1.781", "O 1.200 -2.406 2.806", "O -0.122 -0.200 2.120", "O -2.477 -0.878 1.279", "H 0.286 2.833 -2.882", "H 0.535 1.098 -3.174", "H 1.575 1.946 -2.013", "H -1.476 2.128 1.215", "H -0.933 3.545 0.295", "H 0.265 2.464 1.066", "H -2.473 0.256 -1.658", "H 1.746 -2.213 1.102", "H 3.249 -0.353 -1.775", "H -0.719 -1.442 -1.621", "H -2.613 -1.837 1.248", "H -1.074 -0.504 1.936", "H 1.885 -2.379 3.494", "H 0.275 0.007 1.098", "H 0.648 -3.177 3.018", "H 0.360 -0.993 2.489", "H -2.253 -0.613 0.351"], "the products' complex": ["C 1.226 2.105 -1.667", "Si 0.368 2.067 -0.035", "C 0.442 3.605 0.977", "O 0.858 0.810 0.906", "O 0.823 -1.720 -0.023", "Si -0.232 -2.734 0.733", "O -1.756 -2.452 0.229", "O -0.049 -2.549 2.338", "O 0.057 -4.311 0.381", "F -1.228 1.794 -0.371", "O -2.096 -0.533 -1.673", "O 0.349 -1.409 -2.629", "O -0.225 -0.027 3.285", "H 2.303 2.291 -1.525", "H 1.107 1.146 -2.194", "H 0.817 2.907 -2.303", "H -0.124 3.485 1.914", "H 1.488 3.841 1.232", "H 0.022 4.458 0.420", "H 0.381 0.139 4.023", "H -1.923 -1.754 -0.452", "H -0.124 -1.639 2.734", "H 0.879 -4.709 0.703", "H 0.912 -0.105 0.522", "H -1.948 0.349 -1.283", "H -2.942 -0.479 -2.144", "H -0.573 -1.095 -2.482", "H 0.259 -2.248 -3.106", "H 0.190 0.413 2.506", "H 0.739 -1.644 -1.017"]}, "run_times": ["search by a learned potential (OrbMol-v2) plus a model of solvation (30 atoms): 837 s on 32 vCPUs (AMD EPYC).", "convergence of saddles, with the descents to their ends, by B3LYP-D4 in C-PCM water, in PySCF, 6 runs (30 atoms): 573 to 1,881 s each on 8 vCPUs (AMD EPYC, Intel Xeon).", "relaxation of the lowest candidates by B3LYP-D4 in C-PCM water, in PySCF, 4 runs (19 to 30 atoms): 268 to 863 s each on 8 vCPUs (AMD EPYC).", "vibrations by B3LYP-D4 in C-PCM water, in PySCF, 5 runs (30 atoms): 622 to 787 s each on 32 vCPUs (AMD EPYC).", "search by a learned potential (OrbMol-v2) plus a model of solvation, 3 runs (11 to 19 atoms): 17 to 240 s each on 16 vCPUs (AMD EPYC).", "vibrations by B3LYP-D4 in C-PCM water, in PySCF (19 atoms): 309 s on 16 vCPUs (Intel Xeon).", "relaxation of the lowest candidates by B3LYP-D4 in C-PCM water, in PySCF, 4 runs (2 to 12 atoms): 12 to 117 s each on 4 vCPUs (AMD EPYC).", "vibrations by B3LYP-D4 in C-PCM water, in PySCF, 4 runs (2 to 12 atoms): 7 to 175 s each on 4 vCPUs (AMD EPYC).", "search by a learned potential (OrbMol-v2) plus a model of solvation, 2 runs (2 to 9 atoms): 11 to 208 s each on 4 vCPUs (AMD EPYC).", "def2-TZVPD single points in PySCF, in four functionals in SMD water, and in ωB97M-V also in C-PCM and a vacuum, 5 runs (30 atoms): 584 to 829 s each on 8 vCPUs (AMD EPYC, Intel Xeon).", "def2-TZVPD single points in PySCF, in four functionals in SMD water, and in ωB97M-V also in C-PCM and a vacuum, 5 runs (2 to 19 atoms): 11 to 673 s each on 4 vCPUs (AMD EPYC, Intel Xeon)."]}